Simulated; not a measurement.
{"formula": "Na2Cd(PO4)F", "space_group": "Pnma", "property": "electronic permittivity and Born charges", "method": {"name": "HSE06 perturbation theory, with the ions held, on the structure from r²SCAN", "program": "dft", "known_error": "In our tests of HSE06 on 19 crystals without moments, the electronic permittivity was typically 2% from the measured one, and at worst 35% too low."}, "notes": ["The indices and the reflectance, at normal incidence, hold well below the gap and above the vibrations, and the polarisability is by Clausius and Mossotti's relation. A single permittivity is a mean over directions, and the single index and the reflectance follow from the mean electronic permittivity. The principal indices are listed lowest first, and the birefringence is their spread.", "Tensors have x along a and y in the plane of a and b, and a Born tensor is that of the atom at its site's listed position, with a row for each direction of the field. An element's sites are numbered in the structure's order.", "The structure's stability wasn't tested in HSE06.", "The remaining notes are on the crystal's structure and ground state.", "The gap in r²SCAN is typically 20 to 30% too narrow, by our tests."], "values": {"electronic_permittivity": 2.5, "refractive_index": 1.58, "principal_refractive_indices": [1.558, 1.58, 1.6], "birefringence": 0.042, "reflectance_below_the_gap": 0.05, "electronic_polarisability_Å3_per_formula_unit": 8.94, "electronic_permittivity_tensor": [[2.5, 0, 0], [0, 2.56, 0], [0, 0, 2.43]], "born_charges_e": [{"site": "Na", "mean": 1.1, "tensor": [[1.09, -0.03, -0.02], [-0.01, 1.05, 0], [0.02, 0.02, 1.17]]}, {"site": "Cd", "mean": 2.4, "tensor": [[2.39, 0, -0.11], [0, 2.54, 0], [0.09, 0, 2.29]]}, {"site": "P", "mean": 3.26, "tensor": [[3.3, 0, -0.42], [0, 3.54, 0], [0.33, 0, 2.92]]}, {"site": "O1", "mean": -1.66, "tensor": [[-2.45, 0, 0.21], [0, -1.17, 0], [0.36, 0, -1.36]]}, {"site": "O2", "mean": -1.62, "tensor": [[-1.77, 0, 0.68], [0, -1.19, 0], [0.44, 0, -1.9]]}, {"site": "O3", "mean": -1.68, "tensor": [[-1.26, -0.23, -0.1], [-0.3, -2.4, -0.4], [-0.2, -0.4, -1.39]]}, {"site": "F", "mean": -1.22, "tensor": [[-1.14, 0, -0.33], [0, -1.01, 0], [-0.31, 0, -1.5]]}]}, "structure": {"cell": {"a": 5.359, "b": 6.852, "c": 12.262}, "sites": [["Na", "8d", 0.2398, 0.009, 0.1744], ["Cd", "4c", 0.2716, 0.25, 0.4085], ["P", "4c", 0.2862, 0.25, 0.9228], ["O", "4c", 0.0769, 0.25, 0.5702], ["O", "4c", 0.1795, 0.25, 0.0394], ["O", "8d", 0.1986, 0.0682, 0.8593], ["F", "4c", 0.0042, 0.25, 0.265]], "relaxed_in": "r²SCAN", "starting_structure": "a calculated one from the Materials Cloud three-dimensional crystals database, as copied in the data set Massive Atomic Diversity"}, "ground_state": {"method": "r²SCAN", "program": "dft", "energy_above_hull_meV_per_atom": 0, "magnetic_order": "none"}, "run_times": {"this_property": ["HSE06 single point (36 atoms, 8 k-points): 18 s on 16 vCPUs (AMD EPYC).", "HSE06 DFPT permittivity and Born charges with their ground state (36 atoms, 8 k-points, further k-points of its own for the field's response): 91 s on 16 vCPUs (AMD EPYC).", "Together these used 29 vCPU-minutes."]}}